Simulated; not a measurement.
{"title": "Infrared bands before and after a step. First ligand exchange, on amorphous SiO₂ with 4.1 OH per nm²: Hf(NEtMe)₄ binds at O–H and loses NEtMe as HNEtMe", "sort": "first ligand exchange", "process": "Steps of this sort occur in a precursor's half-cycle of atomic layer deposition. These molecules and this surface are one of many combinations that were calculated for comparison, and need not be a working process.", "equation": "O–H* + Hf(NEtMe)₄ → O–Hf(NEtMe)₃* + HNEtMe", "notation": "A star marks what is bound to the surface. NEtMe is ethylmethylamido.", "surface": "amorphous SiO₂ with 4.1 OH per nm²", "molecules": ["Hf(NEtMe)₄, tetrakis(ethylmethylamido)hafnium (TEMAH)", "HNEtMe, ethylmethylamine"], "series": [{"series": "on several surfaces: Hf(NEtMe)₄ binds at X–H and loses NEtMe as HNEtMe", "what_changes": "the surface", "here": "amorphous SiO₂ with 4.1 OH per nm²"}, {"series": "on amorphous SiO₂ with 4.1 OH per nm²: HfL₄ binds at O–H and loses L as HL", "what_changes": "the ligand L", "here": "NEtMe"}, {"series": "on amorphous SiO₂ with 4.1 OH per nm²: Hf(NEtMe)₄ loses one NEtMe after another, the first as it arrives from the gas", "what_changes": "the number of ligands already lost", "here": 0}], "method": {"structures": "The slab was cut from a glass that the learned potential PET-MAD-S 1.6 quenched from the melt, and that r²SCAN+rVV10 relaxed to zero stress. Its lower part is held, and the cut bonds there are capped with H or OH. That potential chose which silanols to condense, and annealed the top, and r²SCAN+rVV10 then chose among several forms. This is one patch of 1.5 nm² of one glass, whose sites differ from each other and from other patches'. It has strained small rings, and hollows about 5 Å deep. A learned potential (or in a few steps a rule) proposed the step's product, and r²SCAN+rVV10 in our DFT code relaxed it and the surface before the step. Lower forms may exist. The periodic cell is 12.05 by 12.04 Å at 91°, with about 10 Å of vacuum along z. For this record each method relaxed all but the 34 held atoms again, in that same cell, by our quasi-Newton optimiser on VASP's forces, to 0.015 eV/Å unless a doubt says otherwise.", "dft": "Plane-wave PAW DFT in VASP 6.6.1, with a cutoff of 520 eV, the Γ point alone, Gaussian smearing of 0.01 eV, a dipole correction, and no spin unless a note says so. A value is r²SCAN+rVV10's unless it names another method.", "vibrations": "Each method's force constants are from central differences of its forces, at ±0.03 Å, or ±0.015 Å for an H on C, N, O, F or another H. Only the atoms whose positions are listed move: the added and the reacting groups, some other groups whose bond to H the step stretches, shortens or turns, and some of the atoms that hold them. The others are held in place, and atoms that a translation of the slab relates share their constants.", "bands": "A band gathers nearby modes with one assignment, and gives their summed intensity and their mean wavenumber, weighted by the intensities of r²SCAN+rVV10's modes. Another method's modes, and those with every moving H replaced by D, are matched by overlap, and left out where that is poor. Modes under 300 cm⁻¹ aren't given, nor the slab's own, nor most that are dark because like groups move out of phase. A band's coupling is the kinetic energy that the held neighbours would have as free masses, as a share of its own. It's stated from 4%, where the band is less sure, and the band is left out from 8%, or from 30% for a ligand's own motion. Some that are given still lie among the slab's own phonons, and would mix with them.", "assignments": "Our code makes the assignments, by each bond's share of the potential energy and the bends' kinetic energies. Shares are rough for bends, and for bonds in a ring or a bridge, so a name with a share under half is unsure too. “On” lists a group's bonded neighbours, and a dash says nothing of a bond's order. Symmetric and antisymmetric compare a bridge's bonds to like atoms, and otherwise the like bonds of the atom that is named first. A skeletal bend changes the directions of the named atom's bonds to heavy atoms. Its share is scaled down above 1100 cm⁻¹, where such motion is mostly recoil. A group is called hydrogen-bonded if its H points towards a C, N, O or F within 2.2 Å, and weakly so within 2.6 Å. Those limits are 2.3 and 2.9 Å for a heavier chalcogen or halogen, and 1.8 and 2.05 Å for a hydride. A force constant is the Cartesian one between the bond's two atoms, along the bond, and not a valence one.", "intensities": "An intensity is the usual double-harmonic one, per mole of cells, for only the named directions of the field. The normal one is from the slope of the whole cell's dipole, so it includes the slab's screening, and is that for a field in the vacuum. That slope is found from the forces in fields of ±0.1 V/Å in PBEsol, and otherwise from the displacements. The in-plane one sums both directions, from PBEsol's Born charges by perturbation theory, with no dipole correction. These are rough on so few k-points, and what their sum misses zero by is taken off the slab's own heavy atoms. No in-plane one is given for a structure with spin, a gap under 0.5 eV or Born charges that failed our checks, where a band that looks weak may be strong for a field along the surface.", "anharmonicity": "“With anharmonicity” is an estimate for stretches of H, which takes each bond as a Morse oscillator whose exponent is from DFT's forces at ±0.06 Å, with one exponent for all of a carbon's H. It's rough for hydrogen-bonded groups."}, "known_errors": ["Against 27 measured bands of groups on oxides and nitrides, mostly as powders or films, r²SCAN+rVV10's wavenumbers (with anharmonicity for stretches of H, and otherwise harmonic) are a median 1.5% off, or 27 cm⁻¹, with 11 too high. 25 are within 6%, and the worst is 9% off. Of 24 differences of 20 cm⁻¹ or more between like bands, 19 have the right sign, and their median error is 60%. 2 more measured bands couldn't be matched with a calculated one. 1 hadn't finished, and couldn't turn the verdict. That missed our marks, which were a median of 2.5%, nine in ten within 6%, four signs in five, and differences to 50%.", "Intensities weren't checked on surfaces. In 21 measured bands of 8 small gases, r²SCAN+rVV10's are a median 18% off, and lie between 0.7 and 1.6 times the measured ones, which are themselves unsure by 10 to 20%.", "On 10 structures, letting one more shell of atoms move moved the bands above 1200 cm⁻¹ by a median of under 0.1% (at most 0.9%), and moved or split the lower ones by a median 0.7% (at most 7.4%). The former's intensities of over 10 km/mol changed by a median of under 1% (at most 87%).", "On 10 structures, a cutoff of 800 eV with finer grids (or on a metal a finer k-mesh and semicore shells) moved the bands above 1200 cm⁻¹ by a median 0.4% (at most 0.9%), and moved or split the lower ones by a median 0.2% (at most 2.1%). The former's intensities of over 10 km/mol changed by a median 3% (at most 25%).", "Wavenumbers are unscaled, and are for this one structure at rest, with its periodic images moving in phase. Overtones, Fermi resonances, line widths, temperature, other conformers and sites, and coupling to groups that are held are all left out."], "before_the_step": {"moving_atoms": "Si₄H₄O₄", "modes_given": "13 of 36", "bands": [{"assignment": "O–H stretch of OH on Si", "at": "O92 O100", "modes": 2, "harmonic_per_cm": {"r²SCAN+rVV10": 3843, "rev-vdW-DF2": 3716, "PBEsol": 3743}, "range_per_cm": [3831, 3861], "by_field_per_cm": {"normal": 3859, "in_plane": 3835}, "with_anharmonicity_per_cm": 3657, "harmonic_with_D_per_cm": 2799, "bond_Å": {"r²SCAN+rVV10": 0.959, "rev-vdW-DF2": 0.97, "PBEsol": 0.97}, "force_constant_eV_per_Å2": 50.8}, {"assignment": "O–H stretch of hydrogen-bonded OH on Si", "at": "O96", "modes": 1, "harmonic_per_cm": {"r²SCAN+rVV10": 3604, "rev-vdW-DF2": 3445, "PBEsol": 3364}, "with_anharmonicity_per_cm": 3388, "harmonic_with_D_per_cm": 2624, "bond_Å": {"r²SCAN+rVV10": 0.972, "rev-vdW-DF2": 0.985, "PBEsol": 0.991}, "force_constant_eV_per_Å2": 44.4, "hydrogen_bond": "1.90 Å from H to O"}, {"assignment": "O–H stretch of hydrogen-bonded OH on Si", "at": "O98", "modes": 1, "harmonic_per_cm": {"r²SCAN+rVV10": 3443, "rev-vdW-DF2": 3288, "PBEsol": 3166}, "with_anharmonicity_per_cm": 3197, "harmonic_with_D_per_cm": 2510, "normal_intensity_km_per_mol": {"r²SCAN+rVV10": 0.1, "rev-vdW-DF2": 0.0, "PBEsol": 0.1}, "bond_Å": {"r²SCAN+rVV10": 0.978, "rev-vdW-DF2": 0.992, "PBEsol": 1.0}, "force_constant_eV_per_Å2": 41.0, "hydrogen_bond": "1.68 Å from H to O"}, {"assignment": "bend of OH on Si", "at": "O96", "modes": 1, "harmonic_per_cm": {"r²SCAN+rVV10": 1142, "rev-vdW-DF2": 1143, "PBEsol": 1176}, "harmonic_with_D_per_cm": 856}, {"assignment": "Si–O stretch of OH on Si", "at": "O98", "share_percent": 46, "mixed_with": "bend of OH on Si (33%); motion of the slab's own bonds (20%)", "modes": 1, "harmonic_per_cm": {"r²SCAN+rVV10": 1063, "rev-vdW-DF2": 1039, "PBEsol": 1057}, "normal_intensity_km_per_mol": {"r²SCAN+rVV10": 1.9, "rev-vdW-DF2": 0.0, "PBEsol": 0.0}, "in_plane_intensity_km_per_mol": {"PBEsol": 41}, "bond_Å": {"r²SCAN+rVV10": 1.596, "rev-vdW-DF2": 1.607, "PBEsol": 1.602}, "force_constant_eV_per_Å2": 32.1}, {"assignment": "Si–O stretch of OH on Si", "at": "O92 O96 O98 O100", "share_percent": 73, "mixed_with": "motion of the slab's own bonds (16%)", "modes": 4, "harmonic_per_cm": {"r²SCAN+rVV10": 964, "rev-vdW-DF2": 935, "PBEsol": 944}, "range_per_cm": [917, 998], "by_field_per_cm": {"normal": 992, "in_plane": 952}, "harmonic_with_D_per_cm": 918, "bond_Å": {"r²SCAN+rVV10": 1.621, "rev-vdW-DF2": 1.635, "PBEsol": 1.632}, "force_constant_eV_per_Å2": 27.8}, {"assignment": "bend of OH on Si", "at": "O100", "share_percent": 59, "mixed_with": "motion of the slab's own bonds (23%); Si–O stretch of OH on Si (16%)", "coupling_percent": 5, "modes": 1, "harmonic_per_cm": {"r²SCAN+rVV10": 870, "rev-vdW-DF2": 851, "PBEsol": 853}}, {"assignment": "bend of OH on Si", "at": "O92", "share_percent": 69, "mixed_with": "motion of the slab's own bonds (19%)", "coupling_percent": 5, "modes": 1, "harmonic_per_cm": {"r²SCAN+rVV10": 832, "rev-vdW-DF2": 818, "PBEsol": 814}}, {"assignment": "torsion of OH on Si", "at": "O96", "coupling_percent": 6, "modes": 1, "harmonic_per_cm": {"r²SCAN+rVV10": 504, "rev-vdW-DF2": 508, "PBEsol": 566}, "harmonic_with_D_per_cm": 365}], "strongest_left_out_for_their_coupling": ["torsion of OH on Si"], "positions_Å": "Si71 10.31 0.70 13.22; Si72 8.24 6.46 13.48; Si74 7.39 1.85 13.63; Si79 11.20 6.60 13.58; O92 11.28 0.95 14.50; H93 11.18 0.40 15.27; O96 8.34 5.11 14.38; H97 9.25 4.93 14.68; O98 7.32 2.75 14.94; H99 7.54 3.70 14.82; O100 11.11 5.31 14.58; H101 11.84 4.69 14.65"}, "after_the_step": {"moving_atoms": "HfSi₄C₉H₂₇N₃O₄", "modes_given": "96 of 144", "bands": [{"assignment": "O–H stretch of hydrogen-bonded OH on Si", "at": "O96", "modes": 1, "harmonic_per_cm": {"r²SCAN+rVV10": 3440, "rev-vdW-DF2": 3273}, "with_anharmonicity_per_cm": 3196, "harmonic_with_D_per_cm": 2505, "bond_Å": {"r²SCAN+rVV10": 0.981, "rev-vdW-DF2": 0.995}, "force_constant_eV_per_Å2": 40.4, "hydrogen_bond": "1.80 Å from H to O"}, {"assignment": "O–H stretch of hydrogen-bonded OH on Si", "at": "O98", "modes": 1, "harmonic_per_cm": {"r²SCAN+rVV10": 3337, "rev-vdW-DF2": 3186}, "with_anharmonicity_per_cm": 3078, "harmonic_with_D_per_cm": 2434, "normal_intensity_km_per_mol": {"r²SCAN+rVV10": 0.2, "rev-vdW-DF2": 0.0}, "bond_Å": {"r²SCAN+rVV10": 0.983, "rev-vdW-DF2": 0.997}, "force_constant_eV_per_Å2": 39.1, "hydrogen_bond": "1.65 Å from H to O"}, {"assignment": "antisymmetric C–H stretch of CH₃ on C", "at": "C103 C127 C139", "modes": 6, "harmonic_per_cm": {"r²SCAN+rVV10": 3091, "rev-vdW-DF2": 3006}, "range_per_cm": [3073, 3117], "with_anharmonicity_per_cm": 2963, "harmonic_with_D_per_cm": 2289, "normal_intensity_km_per_mol": {"r²SCAN+rVV10": 43, "rev-vdW-DF2": 38}, "bond_Å": {"r²SCAN+rVV10": 1.093, "rev-vdW-DF2": 1.102}, "force_constant_eV_per_Å2": 29.9}, {"assignment": "symmetric C–H stretch of CH₃ on C", "at": "C103 C127", "modes": 2, "harmonic_per_cm": {"r²SCAN+rVV10": 3025, "rev-vdW-DF2": 2945}, "with_anharmonicity_per_cm": 2897, "harmonic_with_D_per_cm": 2173, "normal_intensity_km_per_mol": {"r²SCAN+rVV10": 6.2, "rev-vdW-DF2": 6.7}, "bond_Å": {"r²SCAN+rVV10": 1.093, "rev-vdW-DF2": 1.102}, "force_constant_eV_per_Å2": 29.9}, {"assignment": "antisymmetric C–H stretch of CH₃ on N", "at": "C106 C130 C142", "mixed_with": "symmetric C–H stretch of CH₃ on C (14%)", "modes": 7, "harmonic_per_cm": {"r²SCAN+rVV10": 3012, "rev-vdW-DF2": 2929}, "range_per_cm": [3001, 3080], "with_anharmonicity_per_cm": 2881, "harmonic_with_D_per_cm": 2222, "normal_intensity_km_per_mol": {"r²SCAN+rVV10": 24, "rev-vdW-DF2": 20}, "bond_Å": {"r²SCAN+rVV10": 1.097, "rev-vdW-DF2": 1.106}, "force_constant_eV_per_Å2": 28.5}, {"assignment": "C–H stretch of CH₂ on C and N", "at": "C140", "modes": 1, "harmonic_per_cm": {"r²SCAN+rVV10": 2984, "rev-vdW-DF2": 2900}, "with_anharmonicity_per_cm": 2851, "harmonic_with_D_per_cm": 2208, "normal_intensity_km_per_mol": {"r²SCAN+rVV10": 8.0, "rev-vdW-DF2": 6.6}, "bond_Å": {"r²SCAN+rVV10": 1.1, "rev-vdW-DF2": 1.109}, "force_constant_eV_per_Å2": 27.7}, {"assignment": "antisymmetric C–H stretch of CH₂ on C and N", "at": "C104 C128", "modes": 2, "harmonic_per_cm": {"r²SCAN+rVV10": 2963, "rev-vdW-DF2": 2885}, "range_per_cm": [2961, 2966], "with_anharmonicity_per_cm": 2826, "harmonic_with_D_per_cm": 2196, "normal_intensity_km_per_mol": {"r²SCAN+rVV10": 31, "rev-vdW-DF2": 34}, "bond_Å": {"r²SCAN+rVV10": 1.103, "rev-vdW-DF2": 1.111}, "force_constant_eV_per_Å2": 27.1}, {"assignment": "symmetric C–H stretch of CH₃ on N", "at": "C106 C130 C142", "modes": 3, "harmonic_per_cm": {"r²SCAN+rVV10": 2951, "rev-vdW-DF2": 2871}, "range_per_cm": [2949, 2959], "with_anharmonicity_per_cm": 2821, "harmonic_with_D_per_cm": 2120, "normal_intensity_km_per_mol": {"r²SCAN+rVV10": 94, "rev-vdW-DF2": 80}, "bond_Å": {"r²SCAN+rVV10": 1.099, "rev-vdW-DF2": 1.108}, "force_constant_eV_per_Å2": 28.0}, {"assignment": "C–H stretch of CH₂ on C and N", "at": "C140", "modes": 1, "harmonic_per_cm": {"r²SCAN+rVV10": 2938, "rev-vdW-DF2": 2852}, "with_anharmonicity_per_cm": 2805, "harmonic_with_D_per_cm": 2140, "normal_intensity_km_per_mol": {"r²SCAN+rVV10": 13, "rev-vdW-DF2": 15}, "bond_Å": {"r²SCAN+rVV10": 1.103, "rev-vdW-DF2": 1.112}, "force_constant_eV_per_Å2": 26.9}, {"assignment": "symmetric C–H stretch of CH₂ on C and N", "at": "C104 C128", "modes": 2, "harmonic_per_cm": {"r²SCAN+rVV10": 2928, "rev-vdW-DF2": 2856}, "range_per_cm": [2927, 2943], "with_anharmonicity_per_cm": 2790, "harmonic_with_D_per_cm": 2130, "normal_intensity_km_per_mol": {"r²SCAN+rVV10": 3.0, "rev-vdW-DF2": 0.1}, "bond_Å": {"r²SCAN+rVV10": 1.103, "rev-vdW-DF2": 1.111}, "force_constant_eV_per_Å2": 27.0}, {"assignment": "O–H stretch of hydrogen-bonded OH on Si", "at": "O100", "modes": 1, "harmonic_per_cm": {"r²SCAN+rVV10": 2432, "rev-vdW-DF2": 2168}, "harmonic_with_D_per_cm": 1802, "bond_Å": {"r²SCAN+rVV10": 1.032, "rev-vdW-DF2": 1.056}, "force_constant_eV_per_Å2": 22.6, "hydrogen_bond": "1.63 Å from H to N"}, {"assignment": "scissor of CH₂ on C and N", "at": "C128 C140", "share_percent": 61, "mixed_with": "antisymmetric deformation of CH₃ on N (25%)", "modes": 2, "harmonic_per_cm": {"r²SCAN+rVV10": 1509, "rev-vdW-DF2": 1462}, "range_per_cm": [1507, 1512], "harmonic_with_D_per_cm": 1109, "normal_intensity_km_per_mol": {"r²SCAN+rVV10": 0.1, "rev-vdW-DF2": 0.3}}, {"assignment": "antisymmetric deformation of CH₃ on C", "at": "C103 C127 C139", "share_percent": 74, "mixed_with": "scissor of CH₂ on C and N (12%); antisymmetric deformation of CH₃ on N (9%)", "modes": 6, "harmonic_per_cm": {"r²SCAN+rVV10": 1480, "rev-vdW-DF2": 1437}, "range_per_cm": [1473, 1490], "harmonic_with_D_per_cm": 1062, "normal_intensity_km_per_mol": {"r²SCAN+rVV10": 19, "rev-vdW-DF2": 18}}, {"assignment": "antisymmetric deformation of CH₃ on N", "at": "C106 C130 C142", "share_percent": 69, "mixed_with": "antisymmetric deformation of CH₃ on C (15%); scissor of CH₂ on C and N (11%)", "modes": 6, "harmonic_per_cm": {"r²SCAN+rVV10": 1469, "rev-vdW-DF2": 1426}, "range_per_cm": [1450, 1498], "harmonic_with_D_per_cm": 1052, "normal_intensity_km_per_mol": {"r²SCAN+rVV10": 9.6, "rev-vdW-DF2": 7.8}}, {"assignment": "scissor of CH₂ on C and N", "at": "C104", "share_percent": 32, "mixed_with": "antisymmetric deformation of CH₃ on N (32%); antisymmetric deformation of CH₃ on C (31%)", "modes": 1, "harmonic_per_cm": {"r²SCAN+rVV10": 1462, "rev-vdW-DF2": 1420}, "harmonic_with_D_per_cm": 1053, "normal_intensity_km_per_mol": {"r²SCAN+rVV10": 1.8, "rev-vdW-DF2": 1.8}}, {"assignment": "umbrella of CH₃ on N", "at": "C106 C130 C142", "modes": 3, "harmonic_per_cm": {"r²SCAN+rVV10": 1442, "rev-vdW-DF2": 1402}, "range_per_cm": [1432, 1444], "normal_intensity_km_per_mol": {"r²SCAN+rVV10": 1.1, "rev-vdW-DF2": 1.9}}, {"assignment": "umbrella of CH₃ on C", "at": "C103 C127 C139", "share_percent": 72, "mixed_with": "wag of CH₂ on C and N (17%)", "modes": 3, "harmonic_per_cm": {"r²SCAN+rVV10": 1401, "rev-vdW-DF2": 1362}, "range_per_cm": [1386, 1402], "normal_intensity_km_per_mol": {"r²SCAN+rVV10": 7.3, "rev-vdW-DF2": 6.0}}, {"assignment": "wag of CH₂ on C and N", "at": "C104 C128 C140", "share_percent": 58, "mixed_with": "umbrella of CH₃ on C (23%)", "modes": 3, "harmonic_per_cm": {"r²SCAN+rVV10": 1366, "rev-vdW-DF2": 1329}, "range_per_cm": [1362, 1378], "normal_intensity_km_per_mol": {"r²SCAN+rVV10": 9.8, "rev-vdW-DF2": 10}}, {"assignment": "twist of CH₂ on C and N", "at": "C104 C128 C140", "share_percent": 64, "mixed_with": "rock of CH₃ on C (15%)", "modes": 3, "harmonic_per_cm": {"r²SCAN+rVV10": 1322, "rev-vdW-DF2": 1282}, "range_per_cm": [1288, 1329], "normal_intensity_km_per_mol": {"r²SCAN+rVV10": 8.5, "rev-vdW-DF2": 12}}, {"assignment": "bend of OH on Si", "at": "O96 O100", "share_percent": 75, "modes": 1, "harmonic_per_cm": {"r²SCAN+rVV10": 1253, "rev-vdW-DF2": 1255}}, {"assignment": "rock of CH₃ on N", "at": "C130 C142", "share_percent": 39, "mixed_with": "N–C stretch of CH₂ on C and N (16%); rock of CH₃ on C (15%)", "modes": 2, "harmonic_per_cm": {"r²SCAN+rVV10": 1235, "rev-vdW-DF2": 1198}, "range_per_cm": [1222, 1245], "normal_intensity_km_per_mol": {"r²SCAN+rVV10": 3.0, "rev-vdW-DF2": 0.8}}, {"assignment": "rock of CH₃ on C", "at": "C103", "share_percent": 25, "mixed_with": "rock of CH₃ on N (18%); rock of CH₂ on C and N (17%)", "modes": 1, "harmonic_per_cm": {"r²SCAN+rVV10": 1231, "rev-vdW-DF2": 1194}, "normal_intensity_km_per_mol": {"r²SCAN+rVV10": 18, "rev-vdW-DF2": 12}}, {"assignment": "N–C stretch of CH₃ on N", "at": "C106", "share_percent": 35, "mixed_with": "N–C stretch of CH₂ on C and N (31%)", "modes": 1, "harmonic_per_cm": {"r²SCAN+rVV10": 1177, "rev-vdW-DF2": 1150}, "bond_Å": {"r²SCAN+rVV10": 1.446, "rev-vdW-DF2": 1.451}, "force_constant_eV_per_Å2": 21.0}, {"assignment": "bend of OH on Si", "at": "O96 O100", "share_percent": 34, "mixed_with": "rock of CH₂ on C and N (22%); rock of CH₃ on C (20%)", "modes": 2, "harmonic_per_cm": {"r²SCAN+rVV10": 1164, "rev-vdW-DF2": 1149}, "range_per_cm": [1160, 1168]}, {"assignment": "rock of CH₂ on C and N", "at": "C140", "share_percent": 31, "mixed_with": "rock of CH₃ on C (26%); rock of CH₃ on N (23%)", "modes": 1, "harmonic_per_cm": {"r²SCAN+rVV10": 1159, "rev-vdW-DF2": 1124}, "normal_intensity_km_per_mol": {"r²SCAN+rVV10": 1.4, "rev-vdW-DF2": 2.2}}, {"assignment": "N–C stretch of CH₃ on N", "at": "C130 C142", "share_percent": 34, "mixed_with": "N–C stretch of CH₂ on C and N (23%)", "modes": 2, "harmonic_per_cm": {"r²SCAN+rVV10": 1126, "rev-vdW-DF2": 1106}, "range_per_cm": [1125, 1138], "bond_Å": {"r²SCAN+rVV10": 1.459, "rev-vdW-DF2": 1.464}, "force_constant_eV_per_Å2": 19.3}, {"assignment": "rock of CH₃ on N", "at": "C106 C130 C142", "share_percent": 62, "modes": 3, "harmonic_per_cm": {"r²SCAN+rVV10": 1111, "rev-vdW-DF2": 1077}, "range_per_cm": [1106, 1130], "harmonic_with_D_per_cm": 862}, {"assignment": "rock of CH₃ on C", "at": "C103 C127 C139", "share_percent": 31, "mixed_with": "rock of CH₃ on N (21%)", "modes": 4, "harmonic_per_cm": {"r²SCAN+rVV10": 1082, "rev-vdW-DF2": 1050}, "range_per_cm": [1079, 1097]}, {"assignment": "bend of OH on Si", "at": "O98", "share_percent": 54, "modes": 1, "harmonic_per_cm": {"r²SCAN+rVV10": 1077, "rev-vdW-DF2": 1059}}, {"assignment": "Si–O stretch of O on Hf and Si", "at": "O92", "share_percent": 45, "modes": 1, "harmonic_per_cm": {"r²SCAN+rVV10": 1073, "rev-vdW-DF2": 1039}, "bond_Å": {"r²SCAN+rVV10": 1.594, "rev-vdW-DF2": 1.607}, "force_constant_eV_per_Å2": 28.5}, {"assignment": "C–C stretch of CH₃ on C", "at": "C139", "share_percent": 41, "mixed_with": "N–C stretch of CH₃ on N (28%)", "modes": 1, "harmonic_per_cm": {"r²SCAN+rVV10": 1043, "rev-vdW-DF2": 1016}, "bond_Å": {"r²SCAN+rVV10": 1.518, "rev-vdW-DF2": 1.523}, "force_constant_eV_per_Å2": 19.2}, {"assignment": "torsion of OH on Si", "at": "O100", "share_percent": 55, "mixed_with": "C–C stretch of CH₃ on C (23%)", "modes": 1, "harmonic_per_cm": {"r²SCAN+rVV10": 1037, "rev-vdW-DF2": 1026}, "normal_intensity_km_per_mol": {"r²SCAN+rVV10": 0.1, "rev-vdW-DF2": 7.5}}, {"assignment": "N–C stretch of CH₃ on N", "at": "C130", "share_percent": 28, "mixed_with": "C–C stretch of CH₃ on C (23%)", "modes": 2, "harmonic_per_cm": {"r²SCAN+rVV10": 1009, "rev-vdW-DF2": 986}, "bond_Å": {"r²SCAN+rVV10": 1.464, "rev-vdW-DF2": 1.471}, "force_constant_eV_per_Å2": 18.7}, {"assignment": "Si–O stretch of OH on Si", "at": "O98 O100", "share_percent": 69, "modes": 2, "harmonic_per_cm": {"r²SCAN+rVV10": 980, "rev-vdW-DF2": 952}, "range_per_cm": [971, 993], "harmonic_with_D_per_cm": 973, "bond_Å": {"r²SCAN+rVV10": 1.608, "rev-vdW-DF2": 1.621}, "force_constant_eV_per_Å2": 28.5}, {"assignment": "Si–O stretch of OH on Si", "at": "O96", "modes": 1, "harmonic_per_cm": {"r²SCAN+rVV10": 931, "rev-vdW-DF2": 902}, "harmonic_with_D_per_cm": 932, "bond_Å": {"r²SCAN+rVV10": 1.626, "rev-vdW-DF2": 1.639}, "force_constant_eV_per_Å2": 25.9}, {"assignment": "rock of CH₃ on C", "at": "C139", "share_percent": 25, "mixed_with": "N–C stretch of CH₂ on C and N (22%); C–C stretch of CH₃ on C (17%)", "modes": 1, "harmonic_per_cm": {"r²SCAN+rVV10": 895, "rev-vdW-DF2": 871}, "harmonic_with_D_per_cm": 724}, {"assignment": "N–C stretch of CH₂ on C and N", "at": "C104 C128", "share_percent": 32, "mixed_with": "C–C stretch of CH₃ on C (19%)", "modes": 2, "harmonic_per_cm": {"r²SCAN+rVV10": 884, "rev-vdW-DF2": 861}, "range_per_cm": [875, 885], "harmonic_with_D_per_cm": 737, "bond_Å": {"r²SCAN+rVV10": 1.466, "rev-vdW-DF2": 1.472}, "force_constant_eV_per_Å2": 17.6}, {"assignment": "rock of CH₂ on C and N", "at": "C104 C128 C140", "share_percent": 45, "mixed_with": "rock of CH₃ on C (43%)", "modes": 3, "harmonic_per_cm": {"r²SCAN+rVV10": 798, "rev-vdW-DF2": 774}, "range_per_cm": [795, 812], "harmonic_with_D_per_cm": 591}, {"assignment": "torsion of OH on Si", "at": "O98", "share_percent": 48, "mixed_with": "motion of the slab's own bonds (28%); skeletal bend at Si on four O (15%)", "coupling_percent": 7, "modes": 1, "harmonic_per_cm": {"r²SCAN+rVV10": 791, "rev-vdW-DF2": 788}, "normal_intensity_km_per_mol": {"r²SCAN+rVV10": 0.1, "rev-vdW-DF2": 0.0}}, {"assignment": "Hf–N stretch of N on two C and Hf", "at": "N105", "share_percent": 35, "modes": 1, "harmonic_per_cm": {"r²SCAN+rVV10": 577, "rev-vdW-DF2": 562}, "harmonic_with_D_per_cm": 503, "bond_Å": {"r²SCAN+rVV10": 2.0, "rev-vdW-DF2": 2.01}, "force_constant_eV_per_Å2": 21.0}, {"assignment": "Hf–N stretch of N on two C and Hf", "at": "N141", "share_percent": 34, "mixed_with": "N–C stretch of CH₂ on C and N (16%)", "modes": 1, "harmonic_per_cm": {"r²SCAN+rVV10": 534, "rev-vdW-DF2": 517}, "harmonic_with_D_per_cm": 481, "normal_intensity_km_per_mol": {"r²SCAN+rVV10": 0.8, "rev-vdW-DF2": 0.8}, "bond_Å": {"r²SCAN+rVV10": 2.017, "rev-vdW-DF2": 2.025}, "force_constant_eV_per_Å2": 19.2}, {"assignment": "Hf–N stretch of N on two C and Hf", "at": "N129", "share_percent": 28, "mixed_with": "skeletal bend at N on two C and Hf (16%)", "modes": 1, "harmonic_per_cm": {"r²SCAN+rVV10": 497, "rev-vdW-DF2": 476}, "harmonic_with_D_per_cm": 448, "normal_intensity_km_per_mol": {"r²SCAN+rVV10": 1.0, "rev-vdW-DF2": 0.8}, "bond_Å": {"r²SCAN+rVV10": 2.1, "rev-vdW-DF2": 2.117}, "force_constant_eV_per_Å2": 13.0}, {"assignment": "skeletal bend at N on two C and Hf", "at": "N105 N129", "share_percent": 30, "mixed_with": "skeletal bend at Hf on three N and O (20%)", "coupling_percent": 7, "modes": 2, "harmonic_per_cm": {"r²SCAN+rVV10": 425, "rev-vdW-DF2": 410}, "range_per_cm": [422, 445], "harmonic_with_D_per_cm": 386}, {"assignment": "rock of CH₃ on C", "at": "C139", "share_percent": 42, "mixed_with": "Hf–N stretch of N on two C and Hf (24%)", "modes": 1, "harmonic_per_cm": {"r²SCAN+rVV10": 414, "rev-vdW-DF2": 398}, "harmonic_with_D_per_cm": 365, "normal_intensity_km_per_mol": {"r²SCAN+rVV10": 0.0, "rev-vdW-DF2": 0.0}}, {"assignment": "torsion of CH₃ on C", "at": "C103 C139", "share_percent": 29, "mixed_with": "skeletal bend at Hf on three N and O (18%)", "coupling_percent": 5, "modes": 2, "harmonic_per_cm": {"r²SCAN+rVV10": 318, "rev-vdW-DF2": 303}, "range_per_cm": [303, 331]}, {"assignment": "skeletal bend at Hf on three N and O", "at": "Hf102", "share_percent": 24, "mixed_with": "skeletal bend at N on two C and Hf (21%); torsion of CH₃ on N (21%)", "coupling_percent": 5, "modes": 1, "harmonic_per_cm": {"r²SCAN+rVV10": 317, "rev-vdW-DF2": 298}, "harmonic_with_D_per_cm": 273}], "strongest_left_out_for_their_coupling": ["skeletal bend at Si on four O"], "positions_Å": "Si71 10.32 0.75 13.25; Si72 8.27 6.46 13.48; Si74 7.38 1.88 13.63; Si79 11.21 6.51 13.61; O92 11.26 0.98 14.52; O96 8.37 5.11 14.39; H97 9.31 4.93 14.63; O98 7.26 2.81 14.92; H99 7.54 3.74 14.79; O100 11.08 5.22 14.56; H101 11.80 4.57 14.92; Hf102 12.35 1.73 15.99; C103 8.78 1.18 17.44; C104 9.87 2.25 17.38; N105 11.22 1.75 17.64; C106 11.44 1.29 18.99; H107 8.99 0.38 16.74; H108 8.70 0.76 18.44; H109 7.81 1.62 17.18; H110 9.64 3.07 18.07; H111 9.85 2.70 16.37; H112 12.48 1.00 19.12; H113 11.21 2.09 19.72; H114 10.81 0.43 19.26; C127 12.47 4.94 17.68; C128 13.41 4.75 16.51; N129 12.99 3.69 15.59; C130 13.91 3.61 14.45; H131 12.42 4.04 18.30; H132 11.46 5.15 17.33; H133 12.80 5.78 18.30; H134 13.49 5.70 15.94; H135 14.43 4.54 16.87; H136 13.61 2.80 13.76; H137 14.95 3.43 14.75; H138 13.89 4.54 13.86; C139 12.74 -1.47 16.23; C140 14.07 -0.80 16.56; N141 13.99 0.65 16.46; C142 15.27 1.28 16.77; H143 12.81 -2.55 16.35; H144 12.44 -1.27 15.19; H145 11.94 -1.11 16.89; H146 14.85 -1.18 15.89; H147 14.37 -1.08 17.58; H148 16.05 1.00 16.04; H149 15.62 0.98 17.76; H150 15.19 2.37 16.76"}, "difference_spectrum": {"about": "r²SCAN+rVV10's harmonic spectrum of the moving groups alone, after the step less before, for a field along the normal, with Gaussian lines 20 cm⁻¹ wide at half height. These are its largest peaks above 1020 cm⁻¹ that come from the bands given, each as the km/mol of one line of the same height. A band that only shifts makes a loss beside a gain, though one of the two can be too low or too weak to be listed. Gases aren't included. Nor are any groups that were held, whose intensities can change by as much or more, as an adsorbate screens or turns them.", "peaks": [{"per_cm": 3861, "mostly": "O–H stretch of OH on Si"}, {"per_cm": 3440, "mostly": "O–H stretch of hydrogen-bonded OH on Si"}, {"per_cm": 3097, "mostly": "antisymmetric C–H stretch of CH₃ on C"}, {"per_cm": 2953, "gain": 110, "mostly": "symmetric C–H stretch of CH₃ on N"}, {"per_cm": 2432, "mostly": "O–H stretch of hydrogen-bonded OH on Si"}, {"per_cm": 1251, "mostly": "bend of OH on Si"}, {"per_cm": 1231, "gain": 20, "mostly": "rock of CH₃ on C"}, {"per_cm": 1177, "mostly": "N–C stretch of CH₃ on N"}, {"per_cm": 1144, "mostly": "bend of OH on Si"}, {"per_cm": 1123, "mostly": "N–C stretch of CH₃ on N"}, {"per_cm": 1074, "mostly": "Si–O stretch of O on Hf and Si"}, {"per_cm": 1044, "mostly": "C–C stretch of CH₃ on C"}]}, "notes": ["PBEsol gives no values after the step. It relaxed to another structure than r²SCAN+rVV10's, in which H101–N129 formed, and O100–H101 parted."], "run_times": ["r²SCAN+rVV10 relaxation in VASP, after a rough warm-up in PBEsol, 2 runs (101 to 137 atoms): 1,930 to 2,177 s each on 32 vCPUs (AMD EPYC).", "r²SCAN+rVV10 force constants and dipole derivatives by finite differences in VASP, after a rough warm-up in PBEsol, 21 runs (101 to 137 atoms): 888 to 8,141 s each on 32 vCPUs (AMD EPYC, Intel Xeon).", "rev-vdW-DF2 relaxation in VASP, after a rough warm-up in PBEsol, 2 runs (101 to 137 atoms): 1,492 to 3,205 s each on 16 vCPUs (AMD EPYC, Intel Xeon).", "rev-vdW-DF2 force constants and dipole derivatives by finite differences in VASP, after a rough warm-up in PBEsol, 15 runs (101 to 137 atoms): 645 to 9,415 s each on 16 vCPUs (AMD EPYC, Intel Xeon).", "PBEsol relaxation in VASP, after a rough warm-up in PBEsol, 2 runs (101 to 137 atoms): 990 to 2,829 s each on 16 vCPUs (AMD EPYC).", "PBEsol force constants and dipole derivatives by finite differences in VASP, after a rough warm-up in PBEsol, 15 runs (101 to 137 atoms): 440 to 5,392 s each on 16 vCPUs (AMD EPYC, Intel Xeon).", "PBEsol Born charges by perturbation theory in VASP, after a rough warm-up in PBEsol, 2 runs (101 to 137 atoms): 2,007 to 3,729 s each on 16 vCPUs (AMD EPYC).", "PBEsol forces in two fields along the normal in VASP, after a rough warm-up in PBEsol, 2 runs (101 to 137 atoms): 307 to 429 s each on 16 vCPUs (Intel Xeon)."]}